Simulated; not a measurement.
{"formula": "Ca3Ni3PdO8", "space_group": "R-3m", "property": "phonon spectrum", "method": {"name": "harmonic phonons by finite displacements in r²SCAN+U", "program": "The DFT code for the forces and phonopy 4.13 for the interpolation, with our own scripts for the force constants and sums", "known_error": "In our tests of r²SCAN on magnetic insulators, mostly with a U, the highest optical frequency at Γ, without any longitudinal shift, was typically 1% from the measured one and at worst 35% (17 crystals), and the entropy, which lacks the spins' part, up to 22% too low (4)."}, "notes": ["The force constants are from frozen waves at 4 distinct wavevectors, on a superlattice that is at least 12 Å across.", "The LO–TO splitting is from Born charges and ε∞ found by perturbation theory with PBEsol+U, on the crystal as relaxed in PBEsol+U, with a U of 6.2 eV on Ni, so the longitudinal modes and the highest frequency are less sure than the rest.", "The optical frequencies at Γ are without the shift of the longitudinal modes.", "The sums over the modes are given whether or not the crystal survives to each temperature, and leave out anharmonicity, thermal expansion and the spins' part.", "An instability between the calculated wavevectors could be missed, as could a weak one to a uniform strain.", "The Debye temperature is that of a Debye spectrum with the same mean frequency, and can lie far from the usual one, which rests on the sound waves.", "The dispersion's lines are in the reciprocal axes of the conventional cell, and run from Γ up to the wave that doubles the primitive cell. A point with * is interpolated, which is least sure for the lowest branches, and can make a real mode imaginary. At ζ = 0 the longitudinal modes have their shift for that direction.", "Wavevectors q are in the reciprocal axes of the conventional cell.", "The remaining notes are on the crystal's structure and ground state.", "In our tests on oxides of divalent Mn or Ni, the gap in r²SCAN with a U was mostly too narrow, by up to 1.8 eV.", "r²SCAN+U can choose the wrong magnetic order, or give one to a crystal that really has none."], "structure": {"cell": {"a": 6.257, "c": 15.488}, "sites": [["Ca", "9d", 0.5, 0, 0.5], ["Ni", "9e", 0.5, 0, 0], ["Pd", "3a", 0, 0, 0], ["O", "6c", 0, 0, 0.2584], ["O", "18h", 0.1598, 0.8402, 0.0687]], "relaxed_in": "r²SCAN+U (U = 2.4 eV on Ni)", "starting_structure": "a calculated one from the Alexandria database"}, "values": {"has_imaginary_modes": false, "highest_frequency_cm-1": 598, "optical_frequencies_at_gamma_cm-1": [119, 161, 161, 178, 178, 185, 187, 187, 196, 199, 199, 234, 271, 271, 280, 280, 298, 348, 348, 355, 355, 356, 365, 365, 392, 399, 399, 419, 419, 451, 459, 472, 472, 486, 486, 512, 512, 519, 525, 531, 531, 538], "highest_longitudinal_frequency_at_gamma_cm-1": 593, "frequencies_at_zone_boundary_cm-1": {"q = (0, 0, 3/2)": [91, 102, 102, 146, 146, 159, 178, 178, 191, 191, 196, 213, 222, 222, 254, 254, 255, 261, 261, 264, 328, 355, 355, 356, 379, 379, 397, 397, 411, 428, 444, 444, 456, 463, 474, 474, 489, 489, 503, 503, 509, 509, 523, 579, 583], "q = (1/2, 0, 1/2)": [98, 106, 139, 140, 154, 165, 169, 177, 187, 203, 207, 215, 221, 227, 234, 234, 264, 265, 275, 285, 309, 351, 355, 371, 372, 391, 395, 396, 409, 411, 424, 428, 454, 468, 474, 476, 480, 481, 503, 507, 508, 523, 528, 551, 598], "q = (0, 1/2, 1)": [102, 119, 130, 131, 161, 177, 182, 183, 193, 200, 206, 208, 228, 236, 237, 243, 246, 249, 275, 293, 327, 354, 354, 370, 378, 388, 398, 403, 412, 428, 429, 433, 451, 452, 456, 468, 476, 481, 491, 507, 527, 533, 540, 543, 558]}, "dispersion_cm-1": {"(ζ, 0, 0)": {"ζ = 0": [0, 0, 0, 119, 161, 161, 178, 178, 185, 187, 192, 196, 199, 199, 234, 271, 271, 280, 294, 298, 348, 348, 355, 355, 356, 365, 365, 392, 399, 418, 419, 451, 456, 459, 472, 472, 486, 486, 512, 519, 525, 531, 531, 538, 593], "ζ = 3/4*": [98, 105, 117, 143, 149, 170, 179, 182, 191, 194, 199, 203, 207, 224, 243, 248, 253, 267, 270, 285, 328, 352, 356, 363, 380, 381, 396, 397, 408, 423, 424, 450, 454, 461, 469, 470, 486, 491, 492, 502, 517, 519, 541, 552, 583], "ζ = 3/2": [102, 119, 130, 131, 161, 177, 182, 183, 193, 200, 206, 208, 228, 236, 237, 243, 246, 249, 275, 293, 327, 354, 354, 370, 378, 388, 398, 403, 412, 428, 429, 433, 451, 452, 456, 468, 476, 481, 491, 507, 527, 533, 540, 543, 558]}, "(ζ, ζ, 0)": {"ζ = 0": [0, 0, 0, 119, 161, 161, 178, 178, 185, 187, 192, 196, 199, 199, 234, 271, 271, 280, 294, 298, 348, 348, 355, 355, 356, 365, 365, 392, 399, 418, 419, 451, 456, 459, 472, 472, 486, 486, 512, 519, 525, 531, 531, 538, 593], "ζ = 1/3*": [123, 126, 131, 152, 156, 157, 175, 182, 189, 197, 203, 209, 221, 227, 232, 246, 255, 261, 286, 296, 301, 354, 354, 368, 388, 392, 404, 406, 409, 409, 422, 428, 445, 465, 465, 474, 477, 481, 496, 501, 518, 522, 538, 553, 574], "ζ = 1/2": [102, 119, 130, 131, 161, 177, 182, 183, 193, 200, 206, 208, 228, 236, 237, 243, 246, 249, 275, 293, 327, 354, 354, 370, 378, 388, 398, 403, 412, 428, 429, 433, 451, 452, 456, 468, 476, 481, 491, 507, 527, 533, 540, 543, 558]}, "(0, 0, ζ)": {"ζ = 0": [0, 0, 0, 119, 161, 161, 178, 178, 187, 187, 194, 196, 199, 199, 237, 271, 271, 280, 280, 300, 348, 348, 355, 356, 365, 365, 368, 399, 399, 419, 419, 451, 455, 472, 472, 485, 486, 486, 512, 512, 519, 531, 531, 538, 591], "ζ = 3/4*": [63, 63, 106, 106, 161, 161, 182, 182, 186, 186, 196, 203, 203, 203, 240, 263, 263, 272, 272, 291, 337, 352, 352, 355, 371, 371, 392, 399, 399, 430, 430, 441, 453, 472, 473, 473, 489, 489, 502, 502, 525, 525, 526, 557, 590], "ζ = 3/2": [91, 102, 102, 146, 146, 159, 178, 178, 191, 191, 196, 213, 222, 222, 254, 254, 255, 261, 261, 264, 328, 355, 355, 356, 379, 379, 397, 397, 411, 428, 444, 444, 456, 463, 474, 474, 489, 489, 503, 503, 509, 509, 523, 579, 583]}}, "density_of_states": {"bin_width_cm-1": 40, "percent_of_modes": [0, 1, 4, 6, 12, 10, 8, 4, 6, 10, 9, 11, 10, 7, 2]}, "mean_frequency_cm-1": 336, "mean_frequency_by_element_cm-1": {"Ca": 251, "Ni": 206, "Pd": 262, "O": 426}, "debye_temperature_of_the_mean_frequency_K": 644, "widest_gap_cm-1": 0, "zero_point_energy_meV_per_atom": 62.4, "vibrational_free_energy_meV_per_atom": {"50 K": 62, "100 K": 61, "200 K": 54, "298 K": 39, "600 K": -45, "1000 K": -213}, "vibrational_entropy_J_per_K_mol_atoms": {"50 K": 0.6, "100 K": 3.5, "200 K": 11.3, "298 K": 18.4, "600 K": 33.8, "1000 K": 46.0}, "isochoric_heat_capacity_J_per_K_mol_atoms": {"50 K": 1.8, "100 K": 7.1, "200 K": 15.6, "298 K": 19.8, "600 K": 23.5, "1000 K": 24.4}, "isochoric_specific_heat_at_298_K_J_per_g_K": 0.559, "mean_on_site_force_constant_N_per_m": {"Ca": 171, "Ni": 162, "Pd": 582, "O": 180}, "rms_displacement_along_one_axis_at_298_K_Å": {"Ca": 0.073, "Ni": 0.067, "Pd": 0.053, "O": 0.071}, "rms_displacement_along_one_axis_at_0_K_Å": {"Ca": 0.045, "Ni": 0.04, "Pd": 0.029, "O": 0.053}, "rms_displacement_by_axis_at_298_K_Å": {"Ca": {"c": 0.07, "perpendicular to c": 0.075}, "Ni": {"c": 0.07, "perpendicular to c": 0.066}, "Pd": {"c": 0.055, "perpendicular to c": 0.052}, "O": {"c": 0.071, "perpendicular to c": 0.071}}}, "ground_state": {"method": "r²SCAN+U", "program": "dft", "energy_above_hull_meV_per_atom": 40, "magnetic_order": "antiferromagnetic"}, "notes_on_the_results": {"notes": ["The zone's boundary is listed only where a wave doubles the cell. The softest mode there has 88% of its kinetic energy on Ca and 12% on O, and moves the atoms mostly perpendicular to c. Ca moves furthest.", "The spectrum has no gap wider than 6 cm⁻¹.", "The forces are those of its calculated antiferromagnetic order at 0 K."]}, "run_times": {"this_property": ["r²SCAN+U single point, 50 runs (spin-polarised): from 14 s (30 atoms, 64 k-points) to 81 s (60 atoms, 32 k-points) on 16 vCPUs, summing to 45 min.", "PBEsol+U single point (30 atoms, 32 k-points, spin-polarised): 16 s on 4 vCPUs (AMD EPYC).", "PBEsol+U single point (30 atoms, 108 k-points, spin-polarised): 16 s on 16 vCPUs (AMD EPYC).", "PBEsol+U relaxation (30 atoms, 32 k-points, spin-polarised, 6 steps): 13 s on 16 vCPUs (AMD EPYC).", "PBEsol+U single point with band energies, 3 runs (30 atoms, 108 k-points, spin-polarised): from 17 s (bands at 11 k-points) to 26 s (bands at 40 k-points) on 16 vCPUs (AMD EPYC), summing to 66 s.", "PBEsol+U DFPT permittivity and Born charges with their ground state (30 atoms, 49 k-points, further k-points of its own for the field's response, spin-polarised): 89 s on 16 vCPUs (AMD EPYC).", "phonopy, phonon spectrum and thermal properties from given force constants (15 atoms): 8 s on 4 vCPUs (AMD EPYC).", "phonopy, phonon density of states from given force constants (15 atoms): 4 s on 4 vCPUs (AMD EPYC).", "phonopy, phonon dispersion from given force constants (15 atoms): 2 s on 4 vCPUs (AMD EPYC).", "Together these used 13 vCPU-hours."]}}